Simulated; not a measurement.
{"formula": "CsCeSnS4", "space_group": "P2_1/m", "property": "electric field gradients and quadrupole couplings", "method": {"name": "r²SCAN+rVV10", "program": "dft", "known_error": "In our tests on 74 crystals, none a known magnet or with a U, 83 quadrupole couplings lay typically 10% from the measured ones, but small ones can be far off, and in four salts with nearly degenerate d orbitals Fe's Mössbauer splittings were mostly 1.6 to 3 times too large."}, "notes": ["The gradients are for atoms at rest. Vzz is the tensor's principal value of largest size. A coupling is the size of eQVzz/h, for the isotope's tabulated quadrupole moment Q (Stone, IAEA, INDC(NDS)-0833, 2021). A site's number counts its element's sites in the structure's order.", "Spin–orbit coupling is left out, which can move the gradients at and beside Ce and Sn. In our tests it moved some heavy elements' by next to nothing, and Bi's in Bi₂Se₃ by over half.", "The gradients are those of the magnetic state, whose order, uneven filling of the orbitals or slight distortion can give a site a gradient or an asymmetry that the structure's symmetry forbids. Where it makes a site's atoms differ, the largest is given. An NQR line leaves out the hyperfine field of that order, which would split it.", "The remaining notes are on the crystal's structure and ground state.", "r²SCAN leaves the 4f electron of trivalent Ce at the Fermi level, which can make an insulator a metal. A partly filled 4f shell has several states in r²SCAN, and a calculation can end in one that is up to 0.1 eV per atom above the lowest.", "r²SCAN+rVV10 can choose the wrong magnetic order, or give one to a crystal that really has none."], "caution": "Some of these results are doubtful; see the notes after them.", "values": {"sites": {"Cs": {"Vzz_1e21_V_per_m2": 4.84, "asymmetry": 0.39, "isotope": "133Cs", "quadrupole_coupling_size_MHz": 0.402, "highest_NQR_line_MHz": 0.085}, "Ce": {"Vzz_1e21_V_per_m2": null}, "Sn": {"Vzz_1e21_V_per_m2": -5.31, "asymmetry": 0.82}, "S1": {"Vzz_1e21_V_per_m2": 14.7, "asymmetry": 0.18, "Vzz_axis": "towards a neighbouring Sn", "isotope": "33S", "quadrupole_coupling_size_MHz": 24.7, "highest_NQR_line_MHz": 12.4}, "S2": {"Vzz_1e21_V_per_m2": 11.8, "asymmetry": 0.14, "Vzz_axis": "towards a neighbouring Sn", "isotope": "33S", "quadrupole_coupling_size_MHz": 19.7, "highest_NQR_line_MHz": 9.9}, "S3": {"Vzz_1e21_V_per_m2": 12.0, "asymmetry": 0.03, "Vzz_axis": "towards a neighbouring Sn", "isotope": "33S", "quadrupole_coupling_size_MHz": 20.1, "highest_NQR_line_MHz": 10.0}}}, "structure": {"cell": {"a": 6.83, "b": 6.879, "c": 9.438, "beta": 108.36}, "sites": [["Cs", "2e", 0.246, 0.25, 0.4418], ["Ce", "2e", 0.2712, 0.25, 0.9457], ["Sn", "2e", 0.7236, 0.25, 0.8302], ["S", "2e", 0.9267, 0.25, 0.669], ["S", "2e", 0.9471, 0.25, 0.0812], ["S", "4f", 0.4838, 0.5134, 0.7983]], "relaxed_in": "r²SCAN+rVV10", "starting_structure": "a calculated one from the Alexandria database"}, "ground_state": {"method": "r²SCAN+rVV10", "program": "dft", "energy_above_hull_meV_per_atom": 20, "magnetic_order": "antiferromagnetic"}, "notes_on_the_results": {"notes": ["In 10²¹ V/m², Vzz comes out as +9.94 (asymmetry 0.82) at Ce. That isn't given as a value, since the f shell may be partly filled, and this calculation can't be relied on for which of its orbitals are filled.", "By Löwdin's projections, S1's p orbital along the axis of Vzz holds 1.31 electrons, and the two across it 1.69 each on average; S2's p orbital along the axis of Vzz holds 1.35 electrons, and the two across it 1.68 each on average; S3's p orbital along the axis of Vzz holds 1.36 electrons, and the two across it 1.65 each on average. These counts move charge from anions to cations, so they compare only between sites with like neighbours, and to about 0.03 electron. In our tests such counts followed large changes of a gradient, but not always those of about 10%.", "Where the asymmetry is near 1, Vzz's sign and axis say little.", "The remaining notes are on the crystal's structure and ground state.", "Beside the open 4f shell of trivalent Ce, the gap in r²SCAN+rVV10 usually opens at the 4f levels, and one of this size was typically a third of HSE06's in our tests."]}, "run_times": {"this_property": ["r²SCAN+rVV10 single point with electric field gradients (28 atoms, 48 k-points, spin-polarised): 19 min on 16 vCPUs (AMD EPYC).", "r²SCAN+rVV10 single point (28 atoms, 48 k-points, spin-polarised): 27 min on 16 vCPUs (Intel Xeon).", "Together these used 12 vCPU-hours."]}}